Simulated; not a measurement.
{"material": "YSb on 3C-SiC(001)", "family": "contacts to silicon carbide", "design": {"semiconductor": "3C-SiC", "face": "(001)", "contact": "YSb"}, "name": "YSb on 3C-SiC(001)", "semiconductor": "3C-SiC", "semiconductor_face": "(001)", "contact": "YSb", "contact_structure": "rock salt", "contact_space_group": "Fm-3m", "spin": "none, so any magnetic order is left out", "terminating_element": null, "segregated_element": null, "method": "Periodic cells of alternating semiconductor and contact, each with two interfaces and its own orientation of the contact, which takes the strain. The learned potential PET-MAD chose each cell's endings and arrangement. Our DFT code then relaxed all but the semiconductor's middle in r²SCAN (PAW, 480 eV). A barrier joins r²SCAN's Fermi level to the bulk's HSE06 band edges through the electrostatic potential in that middle, with spin–orbit coupling in the valence edge. It and the interface energy are means of the cell's two interfaces. The interface energy is against the bulk semiconductor and the strained contact, whose strain energy is the learned potential's, at the chemical potentials given, which are in the middle of any range that is left free, and against the pure element for any added atoms. That with no reservoir has each cell at the potentials that favour it least, of those that the two crystals allow. A relaxation has settled once its forces are under 0.12 eV/Å and the next step promises under 0.03 eV, or once they are under 0.35 eV/Å and two steps have gained under 0.03 eV.", "check_against_measurements": {"summary": "This method failed its comparison with measurements on such contacts. Against 8 published barriers of cleanly laid or reacted contacts on bare 6H-SiC, it was 0.39 eV off (root mean square), and 0.18 eV too high on average. Seven more, on oxygen-covered 3C-SiC, were 0.71 eV too low. Over all 15, the difference between two contacts was 0.51 eV off, which is worse than the 0.41 eV of predicting none, and had the right sign in only 12 of 23 pairs that differ by 0.2 eV or more. Most compounds, and interface energies, are unchecked. The calculated gaps are 0.11 to 0.14 eV under the measured ones in Hara's thesis (Kyoto University). So these values are this method's, and aren't known to be a real contact's.", "properties": {}}, "notes": ["with one cell, the barrier is that of the arrangement found, and another search could give a different one", "every interface is clean and at 0 K; the search lets the outer 3 to 4 Å of each crystal mix, which for a reactive metal can take up most or all of the contact, as that may be only 11 Å thick", "the search is short and can miss the lowest arrangement, and the barriers have no image lowering or band bending", "the k-mesh is shifted to leave out the zone's centre, so states at a band's very edge aren't sampled; a negative barrier means that the Fermi level lies in the band, and its size is rough", "VASP supplied the band edges' small steps from the k-mesh to the true extrema, and the spin–orbit shift"], "electron_barrier_eV": 0.63, "hole_barrier_eV": 1.59, "hse06_band_gap_eV": 2.22, "interface_energy_J_per_m2": 2.08, "interface_energy_with_no_reservoir_J_per_m2": 2.38, "values_are": "means over the cells", "cells_without_a_result": 0, "barrier_standard_error_eV": 0.27, "barrier_standard_error_is": "from the 0.27 eV by which such a contact's cells usually scatter", "chemical_potentials_against_the_elements_eV": {"Si": -0.36, "C": -0.36, "Y": -1.42, "Sb": -1.42}, "cells": [{"contact_face": "(100)", "contact_strains_percent": [-0.8, -0.8], "area_angstrom2": 37.9, "formula": "C36Sb10Si40Y10", "electron_barrier_eV": 0.63, "hole_barrier_eV": 1.59, "interface_energy_J_per_m2": 2.08, "k_mesh": [4, 4, 1], "largest_force_eV_per_angstrom": 0.093, "relaxation_settled": true, "thickest_mixed_layer_angstrom": 0.0, "contact_atoms": 20, "contact_atoms_over_3.6_angstrom_from_the_semiconductors": 12, "structure_from_the_learned_potential": {"lattice_angstrom": [[6.157, 0.0, 0.0], [0.0, 6.157, 0.0], [1.154, -2.095, 37.295]], "species": ["Y", "Y", "Sb", "Sb", "Si", "Si", "Si", "Si", "C", "C", "C", "C", "Si", "Si", "Si", "Si", "C", "C", "C", "C", "Si", "Si", "Si", "Si", "C", "C", "C", "C", "Si", "Si", "Si", "Si", "C", "C", "C", "C", "Si", "Si", "Si", "Si", "C", "C", "C", "C", "Si", "Si", "Si", "Si", "C", "C", "C", "C", "Si", "Si", "Si", "Si", "C", "C", "C", "C", "Si", "Si", "Si", "Si", "C", "C", "C", "C", "Si", "Si", "Si", "Si", "C", "C", "C", "C", "Si", "Si", "Si", "Si", "Sb", "Sb", "Y", "Y", "Y", "Y", "Sb", "Sb", "Y", "Y", "Sb", "Sb", "Y", "Y", "Sb", "Sb"], "cartesian_positions_angstrom": [[5.192, 4.639, -13.133], [2.114, 1.56, -13.133], [2.122, 4.641, -12.77], [5.201, 1.563, -12.77], [4.895, 4.622, -10.332], [1.816, 1.544, -10.332], [1.169, 4.622, -10.29], [4.247, 1.544, -10.29], [1.54, 6.152, -9.265], [4.619, 3.074, -9.265], [4.619, 0.014, -9.265], [1.54, 3.093, -9.264], [6.154, 0.026, -8.172], [6.153, 3.061, -8.172], [3.075, 6.14, -8.173], [3.075, 3.104, -8.173], [6.154, 4.622, -7.097], [3.076, 1.543, -7.097], [0.002, 1.543, -7.071], [3.08, 4.622, -7.073], [4.614, 1.542, -5.99], [1.536, 4.62, -5.991], [1.544, 1.541, -5.987], [4.621, 4.62, -5.988], [1.539, 0.001, -4.902], [1.539, 3.081, -4.902], [4.618, 0.002, -4.902], [4.618, 3.08, -4.902], [3.079, 3.079, -3.81], [3.079, 0.0, -3.81], [6.157, 3.079, -3.81], [6.157, 0.0, -3.81], [3.079, 4.618, -2.721], [3.079, 1.539, -2.721], [6.157, 4.618, -2.721], [6.157, 1.539, -2.721], [4.618, 1.539, -1.633], [4.618, 4.618, -1.633], [1.539, 1.539, -1.633], [1.539, 4.618, -1.633], [4.618, 3.079, -0.544], [4.618, 0.0, -0.544], [1.539, 3.079, -0.544], [1.539, 0.0, -0.544], [0.0, 0.0, 0.544], [0.0, 3.079, 0.544], [3.079, 0.0, 0.544], [3.079, 3.079, 0.544], [0.0, 1.539, 1.633], [0.0, 4.618, 1.633], [3.079, 1.539, 1.633], [3.079, 4.618, 1.633], [1.539, 4.618, 2.721], [1.539, 1.539, 2.721], [4.618, 4.618, 2.721], [4.618, 1.539, 2.721], [1.539, 0.0, 3.81], [1.539, 3.079, 3.81], [4.618, 0.0, 3.81], [4.618, 3.079, 3.81], [3.079, 3.08, 4.896], [3.079, -0.006, 4.894], [6.157, 3.073, 4.894], [6.158, 0.001, 4.897], [3.079, 1.535, 5.98], [6.157, 4.613, 5.981], [3.079, 4.617, 6.005], [0.001, 1.539, 6.004], [1.52, 4.616, 7.079], [4.598, 1.537, 7.078], [1.56, 1.537, 7.079], [4.639, 4.616, 7.079], [1.535, -0.005, 8.176], [1.543, 3.074, 8.176], [4.614, 3.073, 8.175], [4.621, -0.005, 8.176], [3.079, 3.42, 9.2], [6.157, 0.342, 9.2], [3.077, 5.867, 9.24], [6.156, 2.788, 9.24], [0.009, 5.418, 11.611], [3.088, 2.34, 11.611], [3.09, 5.427, 12.02], [0.011, 2.349, 12.02], [3.084, 2.561, 14.945], [0.005, 5.64, 14.945], [3.082, 5.647, 15.025], [0.004, 2.569, 15.025], [0.003, 2.544, 18.085], [3.082, 5.622, 18.085], [0.002, 5.627, 18.079], [3.08, 2.548, 18.079], [3.072, 2.543, 21.205], [-0.007, 5.621, 21.205], [3.067, 5.623, 21.146], [-0.011, 2.545, 21.146]]}, "structure_relaxed_in_r2scan": {"lattice_angstrom": [[6.157, 0.0, 0.0], [0.0, 6.157, 0.0], [1.107, -2.056, 37.262]], "species": ["Y", "Y", "Sb", "Sb", "Si", "Si", "Si", "Si", "C", "C", "C", "C", "Si", "Si", "Si", "Si", "C", "C", "C", "C", "Si", "Si", "Si", "Si", "C", "C", "C", "C", "Si", "Si", "Si", "Si", "C", "C", "C", "C", "Si", "Si", "Si", "Si", "C", "C", "C", "C", "Si", "Si", "Si", "Si", "C", "C", "C", "C", "Si", "Si", "Si", "Si", "C", "C", "C", "C", "Si", "Si", "Si", "Si", "C", "C", "C", "C", "Si", "Si", "Si", "Si", "C", "C", "C", "C", "Si", "Si", "Si", "Si", "Sb", "Sb", "Y", "Y", "Y", "Y", "Sb", "Sb", "Y", "Y", "Sb", "Sb", "Y", "Y", "Sb", "Sb"], "cartesian_positions_angstrom": [[5.308, 4.631, -13.054], [2.23, 1.553, -13.054], [2.228, 4.631, -12.762], [5.307, 1.552, -12.762], [4.845, 4.618, -10.332], [1.766, 1.54, -10.332], [1.172, 4.619, -10.305], [4.251, 1.541, -10.305], [1.534, 6.15, -9.271], [4.613, 3.071, -9.271], [4.613, 0.01, -9.271], [1.534, 3.088, -9.271], [6.148, 0.024, -8.18], [6.148, 3.057, -8.18], [3.069, 6.135, -8.18], [3.069, 3.102, -8.18], [6.15, 4.619, -7.1], [3.071, 1.54, -7.101], [0.003, 1.54, -7.072], [3.082, 4.619, -7.072], [4.611, 1.54, -5.996], [1.533, 4.618, -5.996], [1.542, 1.54, -5.991], [4.621, 4.618, -5.991], [1.539, -0.0, -4.902], [1.538, 3.08, -4.902], [4.617, 0.001, -4.902], [4.617, 3.078, -4.902], [3.079, 3.079, -3.81], [3.079, 0.0, -3.81], [6.157, 3.079, -3.81], [6.157, 0.0, -3.81], [3.079, 4.618, -2.721], [3.079, 1.539, -2.721], [6.157, 4.618, -2.721], [6.157, 1.539, -2.721], [4.618, 1.539, -1.633], [4.618, 4.618, -1.633], [1.539, 1.539, -1.633], [1.539, 4.618, -1.633], [4.618, 3.079, -0.544], [4.618, 0.0, -0.544], [1.539, 3.079, -0.544], [1.539, 0.0, -0.544], [0.0, 0.0, 0.544], [0.0, 3.079, 0.544], [3.079, 0.0, 0.544], [3.079, 3.079, 0.544], [0.0, 1.539, 1.633], [0.0, 4.618, 1.633], [3.079, 1.539, 1.633], [3.079, 4.618, 1.633], [1.539, 4.618, 2.721], [1.539, 1.539, 2.721], [4.618, 4.618, 2.721], [4.618, 1.539, 2.721], [1.539, 0.0, 3.81], [1.539, 3.079, 3.81], [4.618, 0.0, 3.81], [4.618, 3.079, 3.81], [3.079, 3.083, 4.903], [3.078, -0.005, 4.9], [6.157, 3.074, 4.9], [6.157, 0.005, 4.903], [3.078, 1.535, 5.982], [6.157, 4.613, 5.982], [3.079, 4.622, 6.009], [0.0, 1.544, 6.009], [1.517, 4.624, 7.088], [4.595, 1.545, 7.088], [1.562, 1.545, 7.088], [4.64, 4.624, 7.088], [1.532, 0.002, 8.181], [1.546, 3.08, 8.181], [4.611, 3.08, 8.18], [4.625, 0.002, 8.181], [3.078, 3.434, 9.214], [6.157, 0.355, 9.214], [3.078, 5.922, 9.24], [6.157, 2.843, 9.24], [0.004, 5.418, 11.652], [3.083, 2.34, 11.652], [3.083, 5.415, 11.958], [0.005, 2.337, 11.958], [3.078, 2.564, 14.927], [-0.001, 5.643, 14.927], [3.078, 5.651, 14.989], [-0.001, 2.572, 14.989], [0.006, 2.572, 18.084], [3.085, 5.651, 18.084], [0.003, 5.653, 18.078], [3.082, 2.574, 18.078], [3.1, 2.573, 21.232], [0.022, 5.651, 21.232], [3.093, 5.651, 21.173], [0.015, 2.573, 21.173]]}}], "notes_on_the_results": {"notes": ["the search could add or remove atoms at the chemical potentials given, as if from a reservoir, and the interface energy includes what that gained; had the two crystals been their only source, with pure elements left over, the same cells would give 2.38 J/m², or less if those elements reacted in turn"]}, "run_times": ["structure search with the learned potential PET-MAD (96 atoms): 602 s on 16 vCPUs (AMD EPYC).", "r²SCAN relaxation in our DFT code (96 atoms): 66 s on 16 vCPUs (Intel Xeon).", "r²SCAN single point in our DFT code (96 atoms): 177 s on 16 vCPUs (Intel Xeon)."]}